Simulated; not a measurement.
{"formula": "Mg2SiO4", "space_group": "Pnma", "property": "relaxed structure and ground state", "method": {"name": "LAK", "program": "VASP 6.6.1", "in_general": "The crystal is relaxed with density functional theory in VASP, a plane-wave PAW code, using LAK, a meta-GGA functional, with spin. DFT starts from a learned potential's guess (PET-MAD or PET-OMat) where that lies near the starting structure, and from the starting structure too where the guess goes far. A few collinear magnetic orders are tried wherever a moment survives, and the relaxation keeps the starting symmetry unless such an order lowers it. All this is at 0 K, for perfectly ordered crystals, without zero-point energy, spin–orbit coupling, a Hubbard U or long-range dispersion forces. VASP gives the energies, forces and stresses, and our own optimiser moves the atoms and the cell, with the stress corrected for the finite cutoff."}, "values": {"volume_Å3_per_atom": 10.32, "density_g_per_cm3": 3.23, "formation_energy_eV_per_atom": -3.079, "band_gap_eV": 5.84, "least_direct_gap_eV": 5.84, "magnetic_order": "none"}, "structure": {"cell": {"a": 10.183, "b": 5.974, "c": 4.75}, "sites": [["Mg", "4a", 0, 0, 0], ["Mg", "4c", 0.223, 0.25, 0.4912], ["Si", "4c", 0.4058, 0.25, 0.9259], ["O", "4c", 0.0531, 0.25, 0.722], ["O", "4c", 0.4083, 0.25, 0.2656], ["O", "8d", 0.1631, 0.5328, 0.276]], "relaxed_in": "LAK", "starting_structure": "a measured one from the Crystallography Open Database", "before_relaxation": {"space_group": "Pnma", "cell": {"a": 10.201, "b": 5.983, "c": 4.755}, "sites": [["Mg", "4a", 0, 0, 0], ["Mg", "4c", 0.2227, 0.25, 0.4915], ["Si", "4c", 0.406, 0.25, 0.9264], ["O", "4c", 0.0531, 0.25, 0.7211], ["O", "4c", 0.4084, 0.25, 0.2653], ["O", "8d", 0.1627, 0.5332, 0.2778]]}}, "measured": ["Measured at an unlisted temperature: a = 10.201 Å, b = 5.983 Å and c = 4.755 Å (Yamazaki and Toraya, Journal of Applied Crystallography, 1999; COD 9014297). The relaxed volume is 0.4% smaller. In the measured cell, the relaxed fractional coordinates put every atom within 0.01 Å of its measured place."], "notes_on_the_results": {"notes": ["Relaxed Mg₂SiO₄: space group Pnma, 28 atoms in the primitive cell, 10.32 Å³ per atom, 3.23 g/cm³", "Neighbours: Mg1 has 6 O (2 at 2.07, 2 at 2.08 and 2 at 2.13 Å) [MgO₆ octahedron, angles 75 to 105°]. Mg2 has 6 O at 2.05 to 2.20 Å [MgO₆ octahedron, angles 72 to 110°]. Si has 4 O (1 at 1.61, 2 at 1.64 and 1 at 1.66 Å) [SiO₄ tetrahedron, angles 102 to 116°]. O1 has 1 Si at 1.66 Å and 3 Mg (1 at 2.05 and 2 at 2.07 Å). O2 has 1 Si at 1.61 Å and 3 Mg (2 at 2.08 and 1 at 2.17 Å). O3 has 1 Si at 1.64 Å and 3 Mg (1 at 2.07, 1 at 2.13 and 1 at 2.20 Å). The shortest Mg–Si distance is 2.69 Å, Mg–Mg 2.99 Å and Si–Si 3.62 Å.", "Formation energy: −3.079 eV per atom, from hcp Mg (space group P6_3/mmc), Si (space group Fd-3m) and O₂ molecules.", "Magnetism: no moments survive from a start with parallel spins.", "Band gap (LAK): 5.84 eV, direct, at Γ."]}, "run_times": {"this_calculation": ["VASP, LAK single point (28 atoms, 16 k-points, spin-polarised, light settings): 4.7 min on 4 vCPUs (Intel Xeon).", "VASP, LAK single point (28 atoms, 105 k-points): 2.4 min on 16 vCPUs (AMD EPYC).", "The learned potential PET-OMat, finite-difference Hessian to precondition DFT's relaxation (28 atoms): 10 s on 4 vCPUs (AMD EPYC).", "VASP, LAK relaxation (28 atoms, 16 k-points, 3 steps): 2.6 min on 16 vCPUs (Intel Xeon).", "VASP, LAK single point with band energies (28 atoms, 36 k-points, bands at 76 k-points): 8.5 min on 16 vCPUs (AMD EPYC).", "Together these used 3.9 vCPU-hours."]}}